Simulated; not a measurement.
{"formula": "CuInZrTe3", "space_group": "Cmcm", "property": "electric field gradients and quadrupole couplings", "method": {"name": "r²SCAN+rVV10", "program": "dft", "known_error": "In our tests on 74 crystals, 83 quadrupole couplings of various elements lay typically 10% from the measured ones, and within 25% four times in five, though small ones can be far off."}, "notes": ["The gradients are for atoms at rest. Vzz is the tensor's principal value of largest size. A coupling is the size of eQVzz/h, for the isotope's tabulated quadrupole moment Q (Stone, IAEA, INDC(NDS)-0833, 2021). A site's number counts its element's sites in the structure's order.", "Spin–orbit coupling is left out, which can move the gradients at and beside In and Te. In our tests it moved some heavy elements' by next to nothing, and Bi's in Bi₂Se₃ by over half.", "The remaining notes are on the crystal's structure and ground state.", "r²SCAN+rVV10 puts Cu's and Ag's filled d levels too high, so such a compound's gap is typically 0.6 to 1.1 eV too narrow, and can close."], "caution": "Some of these results are doubtful; see the notes after them.", "values": {"sites": {"Cu": {"Vzz_1e21_V_per_m2": 0.85, "asymmetry": 0.17, "Vzz_axis": "along c", "isotope": "63Cu", "quadrupole_coupling_size_MHz": 4.54, "highest_NQR_line_MHz": 2.28}, "In": {"Vzz_1e21_V_per_m2": -1.67, "asymmetry": 0.45, "isotope": "115In", "quadrupole_coupling_size_MHz": 31.2, "highest_NQR_line_MHz": 5.12}, "Zr": {"Vzz_1e21_V_per_m2": -3.41, "asymmetry": 0.25, "isotope": "91Zr", "quadrupole_coupling_size_MHz": 14.5, "highest_NQR_line_MHz": 4.3}, "Te1": {"Vzz_1e21_V_per_m2": -8.12, "asymmetry": 0.11}, "Te2": {"Vzz_1e21_V_per_m2": 6.21, "asymmetry": 0.32}}}, "structure": {"cell": {"a": 4.049, "b": 14.91, "c": 10.705}, "sites": [["Cu", "4c", 0, 0.4676, 0.25], ["In", "4c", 0, 0.7549, 0.25], ["Zr", "4a", 0, 0, 0], ["Te", "4c", 0, 0.077, 0.25], ["Te", "8f", 0, 0.3638, 0.0563]], "relaxed_in": "r²SCAN+rVV10", "starting_structure": "a calculated one from the Open Quantum Materials Database"}, "ground_state": {"method": "r²SCAN+rVV10", "program": "dft", "energy_above_hull_meV_per_atom": 50, "magnetic_order": "none"}, "notes_on_the_results": {"notes": ["By Löwdin's projections, Cu's d orbitals hold 9.78 electrons, and dxy + dx²−y² − (dxz + dyz)/2 − dz² is +0.03, with z along the axis of Vzz. These counts move charge from anions to cations, so they compare only between sites with like neighbours, and to about 0.03 electron. A positive imbalance makes Vzz more positive, but uneven p orbitals, which aren't counted, often outweigh it.", "At In, Zr, Te1 and Te2, a coarser mesh of k-points may change the gradient by up to a quarter, or by 0.04 × 10²¹ V/m² where it is small.", "The remaining notes are on the crystal's structure and ground state.", "Spin–orbit coupling takes the ground state's density of states at the Fermi level from 0.04 to 0.07 per eV per atom."]}, "run_times": {"this_property": ["r²SCAN+rVV10 single point with electric field gradients, 2 runs (12 atoms): 14 s (288 k-points) and 26 s (648 k-points) on 16 vCPUs (AMD EPYC).", "r²SCAN+rVV10 single point (12 atoms, 288 k-points): 28 s on 16 vCPUs (AMD EPYC).", "Together these used 18 vCPU-minutes."]}}